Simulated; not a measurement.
{"formula": "GeSi15", "space_group": "P-1", "property": "effective masses", "method": {"name": "r²SCAN without spin–orbit coupling or phonons, as the bare bands' conductivity masses, averaged over each edge's carriers at 300 K", "program": "The DFT code and BoltzTraP2 26.3.1", "known_error": "In our tests against HSE06 with spin–orbit coupling, r²SCAN's mean masses were 8% off for the electrons of 12 semiconductors and 13% off for the holes of nine, which were mostly too light."}, "notes": ["A carrier's mass is the harmonic mean over directions.", "The distance to the next band is the least at one k-point, among the states within 0.1 eV of the edge.", "The calculated cell is nearly 16 copies of a smaller one. That folds the bands, so the next band can be the same one, brought from another wavevector."], "structure": {"cell": {"a": 8.628, "b": 9.451, "c": 9.451, "alpha": 70.53, "beta": 68.59, "gamma": 68.58}, "sites": [["Ge", "2i", 0.1288, 0.4033, 0.0324], ["Si", "2i", 0.1255, 0.1518, 0.0313], ["Si", "2i", 0.1255, 0.4058, 0.2857], ["Si", "2i", 0.1242, 0.657, 0.2814], ["Si", "2i", 0.1247, 0.9062, 0.5314], ["Si", "2i", 0.1262, 0.1561, 0.7804], ["Si", "2i", 0.1254, 0.6566, 0.5306], ["Si", "2i", 0.1254, 0.9069, 0.7806], ["Si", "2i", 0.3741, 0.7181, 0.094], ["Si", "2i", 0.3739, 0.9688, 0.3436], ["Si", "2i", 0.3753, 0.4688, 0.5934], ["Si", "2i", 0.3755, 0.7197, 0.8431], ["Si", "2i", 0.3754, 0.2176, 0.3454], ["Si", "2i", 0.3764, 0.2183, 0.5944], ["Si", "2i", 0.3756, 0.9673, 0.0938], ["Si", "2i", 0.3791, 0.47, 0.841]], "relaxed_in": "r²SCAN", "starting_structure": "a calculated one from the Open Quantum Materials Database"}, "values": {"electron_mass_mₑ": 0.29, "electron_masses_by_direction_mₑ": {"at 27° from the normal to the ab plane": 0.29, "at 21° from b": 0.29, "normal to the bc plane": 0.29}, "electron_density_of_states_mass_mₑ": 1.1, "effective_density_of_conduction_states_at_300_K_per_cm3": 2.9e+19, "distance_to_the_next_conduction_band_eV": 0.06, "hole_mass_mₑ": 0.32, "hole_masses_by_direction_mₑ": {"at 11° from c": 0.32, "at 21° from the normal to the ac plane": 0.32, "at 37° from a": 0.33}, "hole_density_of_states_mass_mₑ": 1.1, "effective_density_of_valence_states_at_300_K_per_cm3": 2.9e+19, "distance_to_the_next_valence_band_eV": 0.0}, "ground_state": {"method": "r²SCAN", "program": "dft", "energy_above_hull_meV_per_atom": 2, "magnetic_order": "none"}, "notes_on_the_results": {"notes": ["Three bands meet at the valence top.", "The remaining notes are on the crystal's structure and ground state.", "At its size, the gap in r²SCAN is typically 20 to 40% too narrow, by our tests, and can be under half the real one."]}, "run_times": {"this_property": ["r²SCAN single point with band energies, 7 runs (32 atoms, 36 k-points): from 10 s (bands at 1 k-point) to 52 s (bands at 320 k-points) on 16 vCPUs (AMD EPYC), summing to 4.2 min.", "BoltzTraP2, band interpolation and Boltzmann transport (32 atoms, 7 bands, 824 irreducible k-points): 20 s on 4 vCPUs (Intel Xeon).", "Together these used 69 vCPU-minutes."]}}